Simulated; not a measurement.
{"formula": "BaMgCo2F8", "space_group": "P-1", "property": "electric field gradients and quadrupole couplings", "method": {"name": "r²SCAN+U (U = 2.3 eV on Co)", "program": "dft", "known_error": "In our tests on 74 crystals, none a known magnet or with a U, 83 quadrupole couplings lay typically 10% from the measured ones, but small ones can be far off, and in four salts with nearly degenerate d orbitals Fe's Mössbauer splittings were mostly 1.6 to 3 times too large."}, "notes": ["The gradients are for atoms at rest. Vzz is the tensor's principal value of largest size. A coupling is the size of eQVzz/h, for the isotope's tabulated quadrupole moment Q (Stone, IAEA, INDC(NDS)-0833, 2021). A site's number counts its element's sites in the structure's order.", "The gradients are those of the magnetic state, whose order, uneven filling of the orbitals or slight distortion can give a site a gradient or an asymmetry that the structure's symmetry forbids. Where it makes a site's atoms differ, the largest is given. An NQR line leaves out the hyperfine field of that order, which would split it.", "The remaining notes are on the crystal's structure and ground state.", "In our tests on five chlorides and bromides, the gap in r²SCAN with a U was up to 1.5 eV too narrow. We have tested no fluoride, whose gap may be several eV too narrow.", "r²SCAN+U can choose the wrong magnetic order, or give one to a crystal that really has none."], "caution": "Some of these results are doubtful; see the notes after them.", "values": {"sites": {"Ba": {"Vzz_1e21_V_per_m2": 18.4, "asymmetry": 0.74, "isotope": "137Ba", "quadrupole_coupling_size_MHz": 105, "highest_NQR_line_MHz": 57.3}, "Mg": {"Vzz_1e21_V_per_m2": 1.13, "asymmetry": 0.92, "isotope": "25Mg", "quadrupole_coupling_size_MHz": 5.44, "highest_NQR_line_MHz": 1.46}, "Co": {"Vzz_1e21_V_per_m2": 6.5, "asymmetry": 0.74, "Vzz_axis": "at 68° to its shortest bond (to F)", "isotope": "59Co", "quadrupole_coupling_size_MHz": 66.0, "highest_NQR_line_MHz": 13.3}, "F1": {"Vzz_1e21_V_per_m2": 5.39, "asymmetry": 0.5}, "F2": {"Vzz_1e21_V_per_m2": 5.65, "asymmetry": 0.66}, "F3": {"Vzz_1e21_V_per_m2": -7.63, "asymmetry": 0.31}, "F4": {"Vzz_1e21_V_per_m2": 6.15, "asymmetry": 0.41}}}, "structure": {"cell": {"a": 4.489, "b": 4.93, "c": 7.709, "alpha": 94.31, "beta": 92.99, "gamma": 92.76}, "sites": [["Ba", "1a", 0, 0, 0], ["Mg", "1b", 0, 0, 0.5], ["Co", "2i", 0.4831, 0.5291, 0.6932], ["F", "2i", 0.1448, 0.2294, 0.3194], ["F", "2i", 0.1842, 0.2306, 0.7111], ["F", "2i", 0.3318, 0.7314, 0.4873], ["F", "2i", 0.4512, 0.727, 0.9184]], "relaxed_in": "r²SCAN+U (U = 2.3 eV on Co)", "starting_structure": "a calculated one from the Alexandria database"}, "ground_state": {"method": "r²SCAN+U", "program": "dft", "energy_above_hull_meV_per_atom": 106, "magnetic_order": "antiferromagnetic"}, "notes_on_the_results": {"notes": ["By Löwdin's projections, Co's d orbitals hold 7.18 electrons, and dxy + dx²−y² − (dxz + dyz)/2 − dz² is +0.06, with z along the axis of Vzz. These counts move charge from anions to cations, so they compare only between sites with like neighbours, and to about 0.03 electron. A positive imbalance makes Vzz more positive, but uneven p orbitals, which aren't counted, often outweigh it.", "Where the asymmetry is near 1, Vzz's sign and axis say little.", "The remaining notes are on the crystal's structure and ground state.", "The electrons with a U may settle in several states, and this is the lowest that a search found in this cell."]}, "run_times": {"this_property": ["r²SCAN+U single point with electric field gradients (24 atoms, 128 k-points, spin-polarised): 54 s on 16 vCPUs (AMD EPYC).", "r²SCAN+U single point (24 atoms, 128 k-points, spin-polarised): 73 s on 16 vCPUs (AMD EPYC).", "Together these used 34 vCPU-minutes."]}}